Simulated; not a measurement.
{"formula": "Cr2SiO4", "space_group": "Fddd", "property": "relaxed structure and ground state", "method": {"name": "optB88-vdW", "program": "VASP 6.6.1", "in_general": "The crystal is relaxed with density functional theory in VASP, a plane-wave PAW code, using optB88-vdW, a nonlocal van der Waals functional, with spin. DFT starts from a learned potential's guess (PET-MAD or PET-OMat) where that lies near the starting structure, and from the starting structure too where the guess goes far. A few collinear magnetic orders are tried wherever a moment survives, and the relaxation keeps the starting symmetry unless such an order lowers it. All this is at 0 K, for perfectly ordered crystals, without zero-point energy, spin–orbit coupling or a Hubbard U. VASP gives the energies, forces and stresses, and our own optimiser moves the atoms and the cell, with the stress corrected for the finite cutoff.", "caveats": ["This functional's exchange is a GGA's, which makes a magnetic insulator's gap far too narrow, or closes it. In our test rev-vdW-DF2 gave NiCl₂ 1.0 eV, where HSE06 gave 4.2."]}, "notes": ["This functional's exchange is a GGA's, which makes a magnetic insulator's gap far too narrow, or closes it. In our test rev-vdW-DF2 gave NiCl₂ 1.0 eV, where HSE06 gave 4.2."], "structure": {"origin_choice": 2, "cell": {"a": 5.746, "b": 9.652, "c": 11.062}, "sites": [["Cr", "16f", 0.125, 0.5001, 0.125], ["Si", "8a", 0.125, 0.125, 0.125], ["O", "32h", 0.0463, 0.2696, 0.4507]], "relaxed_in": "optB88-vdW", "starting_structure": "a measured one from the Crystallography Open Database", "before_relaxation": {"space_group": "Fddd", "origin_choice": 2, "cell": {"a": 5.701, "b": 9.585, "c": 11.165}, "sites": [["Cr", "16f", 0.125, 0.4815, 0.125], ["Si", "8a", 0.125, 0.125, 0.125], ["O", "32h", 0.0434, 0.2696, 0.4516]]}}, "values": {"volume_Å3_per_atom": 10.96, "density_g_per_cm3": 4.25, "formation_energy_eV_per_atom": -2.174, "band_gap_eV": 1.79, "least_direct_gap_eV": 1.8, "magnetic_order": "antiferromagnetic", "net_spin_moment_μB_per_formula_unit": 0.0, "largest_atomic_spin_moment_μB": 2.63}, "measured": ["Measured at an unlisted temperature: a = 5.701 Å, b = 9.585 Å and c = 11.165 Å (Miletich et al., Physics and Chemistry of Minerals, 1999; COD 9006641). The relaxed volume is 0.6% larger. In the measured cell, the relaxed fractional coordinates put every atom within 0.18 Å of its measured place."], "notes_on_the_results": {"notes": ["Relaxed Cr₂SiO₄: space group Fddd, 14 atoms in the primitive cell, 10.96 Å³ per atom, 4.25 g/cm³", "Neighbours: Cr has 4 O (2 at 1.99 and 2 at 2.07 Å) and 1 Cr at 2.41 Å [CrO₄ square, angles 80 to 101°]. Si has 4 O at 1.64 Å [SiO₄ tetrahedron, angles 104 to 119°]. O has 1 Si at 1.64 Å and 2 Cr at 1.99 and 2.07 Å. The shortest Cr–Si distance is 3.12 Å and Si–Si 3.94 Å.", "Formation energy: −2.174 eV per atom, from antiferromagnetic bcc Cr (space group Im-3m), Si (space group Fd-3m) and O₂ molecules.", "Magnetism: antiferromagnetic, with no net moment. Spins are opposed in all of the Cr–Cr pairs at 2.41 Å and in all at 3.12 Å. The spins form alternating (011) layers, 1.8 Å apart. The moments within atomic spheres, whose radii are about 0.4 of each atom's shortest bond and so grow with it, are Cr ±2.63 μB.", "This is the lowest state found from 20 collinear starts. On one structure close to the final one, rougher runs with fewer k-points give the states these energies in meV per Cr, by the share of Cr–Cr pairs that are opposed: this order (all at 2.41 Å, all at 3.12 Å and all at 3.75 Å), −434; all at 2.41 Å, 3/4 at 3.12 Å and half at 3.75 Å, −428; all at 2.41 Å, half at 3.12 Å and all at 3.75 Å, −425; all at 2.41 Å, half at 3.12 Å and none at 3.75 Å, −422; parallel, 0. With each relaxed and with the full k-points, this state lies 331 meV per Cr below parallel spins. The list leaves out further states, from −415 up.", "Band gap (optB88-vdW): 1.79 eV, indirect, from Γ to a point near k = (0.31, 0.48, 0.63). The least direct gap is 1.80 eV, at Γ. Here k is in the reciprocal axes of the conventional cell."]}, "run_times": {"this_calculation": ["VASP, optB88-vdW single point, 14 runs (14 atoms, spin-polarised): from 75 s (32 k-points, light settings) to 4.5 min (192 k-points) on 16 vCPUs, summing to 33 min.", "VASP, optB88-vdW single point, 12 runs (28 atoms, spin-polarised): from 3.3 min (32 k-points, light settings) to 11 min (96 k-points) on 32 vCPUs, summing to 61 min.", "The learned potential PET-OMat, finite-difference Hessian to precondition DFT's relaxation, 6 runs: from 10 s (14 atoms) to 16 s (28 atoms) on 4 vCPUs, summing to 82 s.", "VASP, optB88-vdW relaxation, 3 runs (14 atoms, spin-polarised): from 8.4 min (160 k-points, 3 steps) to 10 min (32 k-points, 6 steps) on 16 vCPUs, summing to 27 min.", "VASP, optB88-vdW relaxation, 3 runs (28 atoms, spin-polarised): from 18 min (16 k-points, 7 steps) to 31 min (16 k-points, 8 steps) on 32 vCPUs, summing to 68 min.", "VASP, optB88-vdW single point with band energies (14 atoms, 192 k-points, bands at 93 k-points, spin-polarised): 5.5 min on 16 vCPUs (Intel Xeon).", "Together these used 86 vCPU-hours."]}}